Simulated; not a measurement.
{"formula": "BiCuSCl2", "space_group": "Cmcm", "property": "lattice thermal conductivity", "of": {"temperature_K": 300}, "method": {"name": "harmonic phonons by finite displacements in r²SCAN", "program": "Our DFT code for the forces and phonopy 4.13 for the interpolation, with our own scripts for the force constants and sums", "known_error": "In our tests of r²SCAN, 11 of 136 crystals with a measured structure had an imaginary mode, and in 7 crystals whose lowest mode was at 20i to 73i cm⁻¹, VASP's lay within 9 cm⁻¹ of it."}, "notes": ["The vibrations are calculated without spin–orbit coupling, which can shift them with such heavy atoms.", "The remaining notes are on the crystal's structure and ground state.", "r²SCAN binds monovalent Cu in halides too weakly against divalent Cu and the metal, by 0.3 to 0.5 eV for each Cu atom in our tests against measurement. So it makes the real CuCl, CuBr and CuI unstable, and halides with less Cu too stable.", "The ground state's two gaps alone don't show whether spin–orbit coupling has inverted the bands.", "r²SCAN puts Cu's and Ag's filled d levels too high, so such a compound's gap is typically 1 to 2 eV too narrow, and can close.", "With spin–orbit coupling a gap in r²SCAN is usually too narrow, unless the bands are inverted, so it needn't be nearer the real one than the gap without."], "caution": "Some of these results are doubtful; see the notes after them.", "structure": {"cell": {"a": 4.04, "b": 12.805, "c": 8.482}, "sites": [["Bi", "4c", 0, 0.2971, 0.25], ["Cu", "4a", 0, 0, 0], ["S", "4c", 0, 0.9365, 0.25], ["Cl", "8f", 0, 0.3527, 0.5623]], "relaxed_in": "r²SCAN", "starting_structure": "a measured one from the Crystallography Open Database"}, "values": {"conductivity_W_per_m_K": null}, "measured": ["The measured thermal conductivity of the lattice is 0.9 W/(m K), at 300 K, by laser flash, on a dense polycrystal (Shen et al., arXiv:2406.16744, 2024).", "Defects scatter too, so a real sample's value tends to lie below a perfect crystal's."], "ground_state": {"method": "r²SCAN", "program": "our DFT code", "energy_above_hull_meV_per_atom": 31, "magnetic_order": "none"}, "notes_on_the_results": {"notes": ["No conductivity was calculated, since the Boltzmann equation needs every phonon to be real.", "There are imaginary modes at 6 of the 6 wavevectors that were calculated. The lowest calculated mode is 44i cm⁻¹ at Γ. It has 75% of its kinetic energy on Cu and 21% on Cl, and moves the atoms mostly along a. Cu moves furthest. So the crystal would distort at 0 K, unless zero-point motion prevents it. Heat can make such a structure stable, which harmonic phonons can't show."]}, "run_times": {"this_property": ["Our DFT code, r²SCAN single point, 48 runs: from 14 s (10 atoms, 256 k-points) to 40 s (20 atoms, 128 k-points) on 16 vCPUs, summing to 21 min.", "Our DFT code, r²SCAN DFPT permittivity and Born charges with their ground state (10 atoms, 162 k-points, further k-points of its own for the field's response): 38 s on 16 vCPUs (Intel Xeon 6975P-C).", "phonopy, phonon spectrum and thermal properties from given force constants (10 atoms): 2 s on 4 vCPUs (AMD EPYC).", "phonopy, phonon density of states from given force constants (10 atoms): 2 s on 4 vCPUs (AMD EPYC).", "Together these used 5.9 vCPU-hours."]}}